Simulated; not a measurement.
{"material": "amorphous SiO₂/largely crystalline HfO₂ with an oxide layer of 50% Dy and 50% P", "family": "dipole layers between amorphous silica and largely crystalline hafnia", "design": {"dopant": "Dy", "codopant": "P", "share": 50}, "added_cations_1e14_per_cm2": {"Dy": 3.63, "P": 3.63}, "method": "Learned potentials made this structure. NEP89 quenched the two films, and PET-MAD relaxed them, and then, with every mass set to 25 u, melted the middle of the stack at 5000 K, held it at 3200 K for 4.5 ps, cooled it to 1400 K in 9 ps and then to 100 K, and relaxed it. r²SCAN in our DFT code at 500 eV (PAW, Γ point, dipole correction) then relaxed it for up to 12 steps, towards 0.12 eV/Å. Atoms tagged 0 stayed where the potentials put them, and those tagged 2 moved as one body. The undoped stacks' and crystalline oxides' values were calculated beforehand in our DFT code, with the same PAW files. A threshold shift is the vacuum step of a blank, which is the same stack with a layer of HfO₂, less this stack's. The learned potential is poor for open 4f shells, so it melted Y in place of Dy, and only the DFT relaxation tells the two apart. There Dy is trivalent, with its 4f electrons held in the core, so their levels are left out of the gap. In trials with P alone, no chain of bonds joined the silica to the hafnia in 3 of 16 cells. The shift of such a cell is that of two separate faces with the oxide between them, and not of a bonded gate stack.", "check_against_measurements": "This method missed its check: for six elements, differences between mean shifts were 0.32 V off, where 0.25 was allowed and predicting no change gives 0.44. That supports a large change's direction, and not its size. The other quantities are unchecked. Measured with Dy alone, in other stacks: about −0.25 V from a 1 nm cap, of which an unknown share reached the interface (Van Elshocht et al., Journal of Vacuum Science and Technology B 27, 209, 2009). No measured shift was compared for P.", "limits": "There is no silicon channel, gate metal or fixed charge, and the layer was put at the interface by hand. The potentials have no explicit long-range electrostatics. PET-MAD's energies favour large dipoles more than r²SCAN's do, so it probably exaggerates differences between layers. The slab's free faces can set its gap. The melt's height is fixed by an assumed volume for each oxide, which the added thickness mostly repeats.", "note": "This is one small glass. Its step scatters from glass to glass by 0.6 to 1.2 V, depending on the layer, so only the mean of many is a prediction. A state's shares are as our DFT code divides it among the atoms, and another division would give other shares.", "caution": "Some of these results are doubtful; see the notes after them.", "zero_of_the_shifts": "The blank only adds HfO₂ to HfO₂, which should shift nothing, yet its vacuum step lies 0.26 ± 0.05 V from that of the stack with no layer, for an unknown cause. So the zero of these shifts is unsure by about that much, and those from the blank were mostly more negative than the measured ones. This layer's mean shift is negative from the blank and positive from the stack with no layer, so the calculation doesn't show which way it moves a threshold.", "threshold_shift_of_all_cells_V": {"mean": -0.204, "standard_error": 0.08, "cells": 128, "mean_from_the_stack_with_no_layer": 0.061}, "r2SCAN": {"vacuum_step_hafnia_less_silica_eV": -1.291, "slab_gap_eV": 2.664, "highest_filled_state_shares": {"O": 0.92, "Si": 0.08, "Hf": 0.0, "Dy": 0.0, "P": 0.0}, "lowest_empty_state_shares": {"O": 0.4, "Si": 0.0, "Hf": 0.6, "Dy": 0.0, "P": 0.0}, "threshold_shift_V": 0.837, "largest_force_left_eV_per_angstrom": 0.097, "dopants": {"Dy": {"effective_coordination_number": 4.64, "oxygen_bond_angstrom": 2.25, "share_of_its_oxygens_on_Si": 0.35, "share_of_its_oxygens_on_Hf": 0.35}, "P": {"effective_coordination_number": 3.97, "oxygen_bond_angstrom": 1.541, "share_of_its_oxygens_on_Si": 0.19, "share_of_its_oxygens_on_Hf": 0.44}}, "Si_O_Si_bridges": 43, "oxygens_on_one_Si": 10, "O_O_bonds": 0}, "structure_from_the_learned_potentials": {"cell_angstrom": [10.5, 10.5, 30.0], "elements": "O O Si Si Si O O O Si O O Si O O Si O Si O Si Si O O O O O Si O Si O O O O Si O Si Si O O Si O O O O Si O O O O O O Si O O Si O O O O O O Si O Si O Si Si O O O Si Si O O O O O O O Hf O O Hf O Hf O Hf Hf O Hf O Hf Hf O O Hf O O O Hf O O O O O O Hf O O Hf O O Hf O O Hf O Hf O Hf O Hf Hf Hf O Hf O Hf O O O Hf O O O O O O O O O Hf O O Hf O O Dy O O O P P O O Dy O O O Dy O P O Dy O O O P O", "tags": "111000111001100110111010000111100000001000100111101011110011111010111000221111211121221112211211222122211221112111112111122122111212121122111112111111111111111111111111", "positions_angstrom": [[4.441, 7.627, 12.063], [1.028, 0.058, 10.412], [0.76, 6.204, 11.13], [5.177, 0.056, 6.877], [10.236, 8.836, 7.263], [8.065, 0.122, 8.576], [10.142, 3.797, 15.651], [3.622, 10.219, 10.126], [7.652, 1.048, 9.902], [1.141, 4.42, 7.657], [4.697, 5.555, 5.697], [2.332, 4.604, 12.969], [7.461, 2.552, 9.731], [2.021, 5.082, 5.292], [1.091, 3.98, 6.09], [1.709, 7.404, 11.697], [7.262, 6.891, 14.662], [6.965, 6.523, 6.84], [10.027, 9.96, 10.247], [4.826, 4.549, 9.475], [1.081, 6.174, 9.54], [5.476, 10.496, 8.44], [8.197, 6.944, 9.229], [4.266, 1.364, 6.478], [8.49, 2.088, 6.848], [3.159, 6.142, 5.822], [2.283, 10.496, 5.507], [5.203, 9.898, 9.871], [1.074, 4.876, 12.015], [2.286, 3.825, 14.343], [5.372, 5.708, 10.451], [9.384, 10.019, 6.467], [2.674, 8.983, 6.02], [4.204, 9.258, 6.598], [2.622, 1.268, 6.49], [8.585, 3.684, 6.504], [8.774, 4.814, 7.684], [2.877, 6.382, 7.41], [2.36, 0.686, 9.705], [6.706, 0.15, 6.271], [2.934, 7.616, 5.139], [1.292, 8.655, 6.852], [7.532, 3.666, 16.344], [8.154, 0.487, 6.998], [1.854, 2.555, 5.912], [9.248, 8.775, 11.15], [3.217, 4.724, 9.318], [5.096, 3.36, 14.46], [4.976, 3.103, 10.178], [9.471, 7.399, 7.07], [3.945, 2.669, 11.327], [7.084, 4.106, 5.913], [7.108, 7.33, 11.52], [8.905, 4.706, 16.012], [2.659, 2.011, 10.596], [3.893, 7.181, 15.739], [10.009, 3.853, 5.658], [5.543, 4.683, 8.06], [6.45, 0.078, 10.755], [9.663, 6.314, 11.326], [8.539, 7.31, 10.756], [7.706, 8.245, 13.925], [2.962, 7.58, 12.735], [2.164, 1.002, 8.05], [5.567, 7.193, 10.988], [2.068, 5.464, 8.473], [2.966, 6.065, 13.486], [3.508, 4.022, 12.057], [5.396, 8.301, 9.822], [8.352, 6.4, 7.703], [6.032, 5.204, 6.587], [10.206, 9.215, 8.844], [9.336, 3.343, 23.217], [1.83, 10.204, 22.598], [1.746, 1.746, 21.169], [4.352, 0.582, 17.978], [8.987, 0.891, 16.303], [7.319, 1.31, 18.892], [3.273, 8.604, 23.047], [5.652, 9.596, 15.788], [5.62, 5.268, 16.859], [8.852, 5.699, 19.281], [9.915, 8.687, 24.861], [5.872, 3.814, 22.015], [1.861, 1.609, 24.523], [3.042, 1.567, 22.86], [8.107, 8.986, 19.409], [4.948, 5.681, 22.042], [4.318, 5.324, 15.065], [4.09, 3.386, 23.013], [8.648, 1.424, 23.012], [0.482, 0.065, 20.906], [9.808, 3.533, 19.346], [6.772, 4.76, 23.757], [5.927, 10.308, 21.864], [1.88, 10.227, 19.405], [9.727, 7.037, 22.976], [7.174, 7.75, 24.788], [5.898, 6.624, 23.836], [0.517, 8.532, 20.709], [9.841, 10.179, 22.722], [1.466, 3.559, 22.723], [1.942, 8.655, 24.677], [7.784, 4.403, 21.207], [9.824, 10.386, 14.215], [0.588, 6.93, 24.436], [1.684, 6.819, 22.738], [4.3, 0.836, 20.698], [5.538, 7.166, 20.677], [4.363, 6.361, 19.348], [1.854, 5.034, 24.746], [4.126, 2.242, 19.145], [9.766, 10.169, 19.213], [6.479, 1.223, 14.155], [0.654, 8.83, 18.343], [7.793, 9.322, 21.311], [8.681, 5.247, 22.978], [9.493, 7.637, 18.799], [1.102, 3.565, 20.481], [5.931, 6.134, 14.179], [1.483, 6.838, 20.664], [2.985, 5.18, 23.037], [0.473, 3.392, 24.417], [5.213, 3.432, 20.237], [8.344, 8.547, 23.383], [9.857, 1.427, 24.705], [3.809, 9.623, 19.177], [10.361, 5.532, 20.744], [6.871, 1.927, 21.927], [7.341, 10.34, 23.381], [3.391, 6.666, 17.653], [9.877, 5.218, 24.758], [2.675, 8.768, 17.555], [5.358, 8.395, 22.599], [7.35, 6.85, 22.371], [3.275, 8.156, 21.021], [3.903, 6.77, 24.098], [4.269, 0.028, 23.285], [3.013, 4.908, 16.699], [5.643, 9.19, 20.104], [8.134, 2.633, 20.008], [9.483, 1.613, 21.155], [2.29, 3.019, 18.852], [0.649, 10.277, 24.311], [4.051, 1.126, 14.871], [2.46, 5.004, 20.972], [8.048, 10.076, 13.001], [9.186, 5.494, 17.375], [5.499, 2.867, 17.517], [7.271, 7.0, 19.648], [5.074, 1.889, 14.029], [6.417, 4.106, 17.387], [1.566, 6.868, 18.641], [6.936, 7.413, 16.244], [3.362, 9.583, 15.538], [5.091, 8.207, 17.813], [8.428, 5.766, 14.878], [1.024, 1.01, 15.803], [6.866, 1.059, 16.761], [7.215, 9.446, 17.605], [10.204, 0.192, 15.682], [0.026, 9.368, 16.472], [1.542, 3.201, 16.264], [9.008, 0.623, 10.85], [7.193, 4.324, 18.698], [2.735, 8.797, 13.704], [6.176, 8.597, 16.821], [4.65, 1.752, 12.498]]}, "structure_after_r2SCAN": {"cell_angstrom": [10.5, 10.5, 30.0], "elements": "O O Si Si Si O O O Si O O Si O O Si O Si O Si Si O O O O O Si O Si O O O O Si O Si Si O O Si O O O O Si O O O O O O Si O O Si O O O O O O Si O Si O Si Si O O O Si Si O O O O O O O Hf O O Hf O Hf O Hf Hf O Hf O Hf Hf O O Hf O O O Hf O O O O O O Hf O O Hf O O Hf O O Hf O Hf O Hf O Hf Hf Hf O Hf O Hf O O O Hf O O O O O O O O O Hf O O Hf O O Dy O O O P P O O Dy O O O Dy O P O Dy O O O P O", "tags": "111000111001100110111010000111100000001000100111101011110011111010111000221111211121221112211211222122211221112111112111122122111212121122111112111111111111111111111111", "positions_angstrom": [[4.396, 7.618, 12.004], [1.036, 0.028, 10.416], [0.728, 6.179, 11.108], [5.177, 0.056, 6.877], [10.236, 8.836, 7.263], [8.065, 0.122, 8.576], [10.129, 3.845, 15.515], [3.629, 10.207, 10.118], [7.66, 1.036, 9.904], [1.141, 4.42, 7.657], [4.697, 5.555, 5.697], [2.324, 4.588, 12.922], [7.468, 2.537, 9.755], [2.021, 5.082, 5.292], [1.091, 3.98, 6.09], [1.649, 7.392, 11.683], [7.236, 6.913, 14.558], [6.965, 6.523, 6.84], [10.033, 9.935, 10.255], [4.819, 4.537, 9.466], [1.07, 6.176, 9.523], [5.476, 10.496, 8.44], [8.18, 6.954, 9.219], [4.266, 1.364, 6.478], [8.49, 2.088, 6.848], [3.159, 6.142, 5.822], [2.283, 10.496, 5.507], [5.21, 9.881, 9.864], [1.064, 4.844, 11.972], [2.315, 3.823, 14.306], [5.368, 5.684, 10.449], [9.384, 10.019, 6.467], [2.674, 8.983, 6.02], [4.204, 9.258, 6.598], [2.622, 1.268, 6.49], [8.585, 3.684, 6.504], [8.774, 4.814, 7.684], [2.877, 6.382, 7.41], [2.359, 0.666, 9.701], [6.706, 0.15, 6.271], [2.934, 7.616, 5.139], [1.292, 8.655, 6.852], [7.521, 3.702, 16.226], [8.154, 0.487, 6.998], [1.854, 2.555, 5.912], [9.243, 8.748, 11.138], [3.211, 4.722, 9.316], [5.125, 3.344, 14.391], [4.964, 3.077, 10.138], [9.471, 7.399, 7.07], [3.939, 2.655, 11.293], [7.084, 4.106, 5.913], [7.088, 7.302, 11.509], [8.886, 4.739, 15.884], [2.648, 1.997, 10.583], [3.892, 7.191, 15.646], [10.009, 3.853, 5.658], [5.543, 4.683, 8.06], [6.46, 0.052, 10.751], [9.633, 6.279, 11.306], [8.519, 7.294, 10.752], [7.668, 8.283, 13.854], [2.923, 7.577, 12.686], [2.164, 1.002, 8.05], [5.553, 7.176, 10.965], [2.068, 5.464, 8.473], [2.944, 6.06, 13.43], [3.516, 4.009, 12.031], [5.405, 8.285, 9.795], [8.352, 6.4, 7.703], [6.032, 5.204, 6.587], [10.206, 9.215, 8.844], [9.295, 3.355, 23.116], [1.789, 10.216, 22.497], [1.7, 1.764, 21.077], [4.349, 0.596, 17.887], [8.932, 0.947, 16.296], [7.27, 1.307, 18.815], [3.231, 8.616, 22.946], [5.694, 9.591, 15.666], [5.604, 5.281, 16.777], [8.829, 5.722, 19.16], [9.873, 8.7, 24.76], [5.833, 3.826, 21.924], [1.82, 1.621, 24.422], [3.0, 1.579, 22.759], [8.083, 8.999, 19.325], [4.913, 5.695, 21.942], [4.306, 5.31, 14.976], [4.049, 3.398, 22.912], [8.606, 1.437, 22.911], [0.445, 0.087, 20.804], [9.772, 3.551, 19.253], [6.73, 4.772, 23.656], [5.885, 10.327, 21.774], [1.851, 10.251, 19.304], [9.686, 7.05, 22.875], [7.132, 7.762, 24.687], [5.857, 6.636, 23.735], [0.498, 8.551, 20.592], [9.8, 10.191, 22.621], [1.424, 3.572, 22.622], [1.9, 8.667, 24.576], [7.744, 4.417, 21.116], [9.743, 10.476, 14.185], [0.546, 6.942, 24.336], [1.643, 6.831, 22.637], [4.26, 0.868, 20.596], [5.535, 7.194, 20.605], [4.332, 6.437, 19.272], [1.812, 5.047, 24.645], [4.119, 2.269, 19.039], [9.732, 10.188, 19.134], [6.509, 1.216, 14.064], [0.632, 8.85, 18.249], [7.748, 9.317, 21.224], [8.639, 5.259, 22.877], [9.473, 7.655, 18.702], [1.067, 3.584, 20.386], [5.9, 6.152, 14.088], [1.456, 6.854, 20.556], [2.943, 5.192, 22.936], [0.431, 3.404, 24.316], [5.22, 3.449, 20.125], [8.302, 8.559, 23.282], [9.815, 1.439, 24.604], [3.779, 9.644, 19.085], [10.334, 5.558, 20.634], [6.824, 1.941, 21.835], [7.299, 10.352, 23.28], [3.379, 6.68, 17.562], [9.836, 5.23, 24.657], [2.655, 8.783, 17.467], [5.316, 8.407, 22.498], [7.299, 6.872, 22.266], [3.232, 8.198, 20.93], [3.861, 6.783, 23.997], [4.227, 0.04, 23.184], [3.012, 4.932, 16.624], [5.612, 9.208, 20.011], [8.086, 2.652, 19.91], [9.437, 1.635, 21.06], [2.276, 3.048, 18.772], [0.607, 10.289, 24.21], [4.112, 1.093, 14.827], [2.428, 5.02, 20.879], [7.995, 10.139, 12.954], [9.163, 5.519, 17.255], [5.503, 2.879, 17.414], [7.246, 7.016, 19.545], [5.099, 1.877, 13.966], [6.416, 4.12, 17.275], [1.541, 6.882, 18.534], [6.932, 7.402, 16.159], [3.419, 9.531, 15.462], [5.073, 8.243, 17.688], [8.409, 5.795, 14.751], [0.943, 1.11, 15.754], [6.798, 1.055, 16.672], [7.218, 9.448, 17.51], [10.144, 0.274, 15.643], [-0.0, 9.445, 16.404], [1.494, 3.243, 16.217], [9.014, 0.599, 10.85], [7.188, 4.336, 18.588], [2.71, 8.816, 13.632], [6.189, 8.599, 16.72], [4.646, 1.728, 12.45]]}, "notes_on_the_results": {"known_limit": "Where our DFT code holds a lanthanide's 4f shell in the core, it uses pslibrary's PAW files with an added f projector. That projector was set by agreement with VASP, so a repeat in VASP isn't wholly independent. "}, "run_times": ["melt and quench of 2 cells with the learned potential PET-MAD, 64 runs (168 atoms): 2,572 to 6,268 s each on 4 vCPUs (AMD EPYC, Intel Xeon).", "r²SCAN relaxation in our DFT code, 128 runs (168 atoms): 143 to 1,090 s each on 16 vCPUs (AMD EPYC, Intel Xeon).", "HSE06 single point in our DFT code, 4 runs (168 atoms): 658 to 1,428 s each on 16 vCPUs (AMD EPYC, Intel Xeon)."]}